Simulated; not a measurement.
{"formula": "Sc4FeIr", "space_group": "C2/c", "property": "Mössbauer parameters", "of": {"nucleus": "193Ir"}, "method": {"name": "r²SCAN", "program": "dft", "known_error": "These runs use the DFT code's usual PAW data, as the ground state did."}, "notes": ["The hyperfine field rests on the calculated magnetic order, leaves out its orbital and dipolar parts, which can be as large, and isn't given as a value. It has hardly been tested at this nucleus, and may be several times off.", "Spin–orbit coupling is left out, which can move the gradients at and beside Ir. In our tests it moved some heavy elements' by next to nothing, and Bi's in Bi₂Se₃ by over half.", "The gradients are those of the magnetic state, whose order, uneven filling of the orbitals or slight distortion can give a site a gradient or an asymmetry that the structure's symmetry forbids.", "The remaining notes are on the crystal's structure and ground state.", "r²SCAN puts the magnetic metals Cr, Fe and Co too low in energy beside many of their compounds, so one that has been made can seem unstable, most of all where that element is among its competing phases.", "r²SCAN can give a metal moments that are too large, or that the real one lacks, and can choose the wrong order."], "structure": {"cell": {"a": 8.25, "b": 12.212, "c": 5.511, "beta": 120.49}, "sites": [["Sc", "8f", 0.1294, 0.1784, 0.0971], ["Sc", "8f", 0.1952, 0.4375, 0.2809], ["Fe", "4e", 0, 0.0018, 0.25], ["Ir", "4e", 0, 0.6385, 0.25]], "relaxed_in": "r²SCAN", "starting_structure": "a calculated one from the Alexandria database"}, "values": {"sites": {"Ir": {"isomer_shift_mm_per_s": 2.62, "quadrupole_splitting_mm_per_s": 2.09, "Vzz_1e21_V_per_m2": 12.6, "asymmetry": 0.67, "Vzz_axis": "at 31° to its shortest bond (to Sc)", "contact_hyperfine_field_T": null}}}, "ground_state": {"method": "r²SCAN", "program": "dft", "energy_above_hull_meV_per_atom": 137, "magnetic_order": "antiferromagnetic"}, "notes_on_the_results": {"notes": ["The parameters are for atoms at rest. Velocities are for the γ ray of 73 keV. The splitting has the sign of eQVzz, for the ground level's tabulated quadrupole moment Q of +751 mb (Stone, IAEA, INDC(NDS)-0833, 2021).", "At Ir the calculation gives a contact hyperfine field of size 10.7 T.", "By Löwdin's projections in the DFT code, Ir's d orbitals hold 8.21 electrons, and dxy + dx²−y² − (dxz + dyz)/2 − dz² is +0.03, with z along the axis of Vzz. These counts move charge from anions to cations, so they compare only between sites with like neighbours, and to about 0.03 electron. A positive imbalance makes Vzz more positive, but uneven p orbitals, which aren't counted, often outweigh it.", "The isomer shift is against Ir metal, from the density at the nucleus by a straight line that is fitted to the measured shifts of 7 sites. So few sites make the known error itself unsure, and five of them are complex ions, which we calculated in salts of our own choice."]}, "run_times": {"this_property": ["r²SCAN single point with electric field gradients (24 atoms, 432 k-points, spin-polarised): 6.9 min on 16 vCPUs (Intel Xeon).", "r²SCAN single point with electric field gradients on a coarser k-mesh as a check (24 atoms, 216 k-points, spin-polarised): 81 s on 16 vCPUs (Intel Xeon).", "r²SCAN single point, with its SCF unconverged (24 atoms, 192 k-points, spin-polarised): 5.6 min on 16 vCPUs (AMD EPYC).", "r²SCAN single point (24 atoms, 192 k-points, spin-polarised): 15 min on 32 vCPUs (Intel Xeon).", "Together these used 11 vCPU-hours."]}}